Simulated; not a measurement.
{"formula": "K4Mn3F10", "space_group": "I4/mmm", "property": "refractive index and optical absorption", "method": {"name": "r²SCAN+U by independent particles, moved to HSE06's gap, without excitons, local fields, phonons or spin–orbit coupling", "program": "dft", "known_error": "We have no test on magnets, and in our tests on 54 other crystals with direct gaps over 1.2 eV, it missed the refractive index measured below the gap by 3% on average."}, "notes": ["In a magnet one shift for all transitions is crude, and those within an ion's own shell, which colour many such crystals, are missing.", "The onsets share the error of HSE06's gap. We have no test on such salts of divalent manganese, and in our tests on ten ionic halides without moments, to which it gave 4 to 6 eV, HSE06 was 1.1 to 2.6 eV narrower than the measured band gap.", "The remaining notes are on the crystal's structure and ground state.", "In our tests on five chlorides and bromides, the gap in r²SCAN with a U was up to 1.5 eV too narrow. We have tested no fluoride, whose gap may be several eV too narrow.", "r²SCAN+U can choose the wrong magnetic order, or give one to a crystal that really has none."], "values": {"refractive_index_at_long_wavelengths": 1.45, "electronic_permittivity": 2.12, "refractive_index_at_589_nm": 1.46, "birefringence_at_long_wavelengths": 0.001, "birefringence_at_589_nm": 0.002, "abbe_number": 76, "onset_of_direct_absorption_at_1_per_μm_eV": 6.47, "onset_above_band_gap_eV": 1.49, "onset_of_direct_absorption_at_10_per_μm_eV": 7.73, "direct_absorption_at_589_nm_per_μm": 0, "efficiency_of_an_ideal_solar_cell_0.5_μm_thick_by_direct_absorption_percent": 0.0}, "structure": {"cell": {"a": 4.192, "c": 29.895}, "sites": [["K", "4e", 0, 0, 0.2969], ["K", "4e", 0, 0, 0.4307], ["Mn", "2a", 0, 0, 0], ["Mn", "4e", 0, 0, 0.141], ["F", "4c", 0, 0.5, 0], ["F", "4e", 0, 0, 0.0703], ["F", "4e", 0, 0, 0.2108], ["F", "8g", 0, 0.5, 0.1394]], "relaxed_in": "r²SCAN+U (U = 1.7 eV on Mn)", "starting_structure": "a calculated one from the Alexandria database"}, "ground_state": {"method": "r²SCAN+U", "program": "dft", "energy_above_hull_meV_per_atom": 0, "magnetic_order": "antiferromagnetic"}, "notes_on_the_results": {"notes": ["Every transition is moved up by 1.04 eV, which makes the least direct gap 5.07 eV, as in HSE06. The band gap in HSE06 is 4.97 eV, and without phonons nothing is absorbed between the two.", "The transition across r²SCAN+U's least direct gap is forbidden or nearly so: its Kane energy 2|p|²/m is under 0.01 eV. No transition at that point up to 3.0 eV higher has a mean Kane energy of 1 eV.", "Direct absorption that is under 1 per μm, but can still matter in a thick piece, begins at the least direct gap of 5.07 eV.", "Some polarisation reaches 1 per μm at 6.30 eV, and at 6.54 eV all of them do, a spread of 0.24 eV. By axis, it is first reached at 6.54 eV across c and 6.30 eV along c.", "Up to 12 eV, the mean ε₂, smoothed by 0.1 eV, has peaks of 1.5 at 7.9 eV and 1.7 at 10.4 eV."]}, "run_times": {"this_property": ["HSE06 single point with band energies (34 atoms, 20 k-points, bands at 5 k-points, spin-polarised): 65 s on 32 vCPUs (Intel Xeon).", "r²SCAN+U single point with independent-particle optics (34 atoms, 80 k-points, 40-point k-mesh for the optics, 290 bands, k·p interpolation between the k-points, spin-polarised): 78 s on 16 vCPUs (Intel Xeon).", "r²SCAN+U single point with independent-particle optics (34 atoms, 80 k-points, 1 k-point for the optics, 91 empty bands, spin-polarised): 66 s on 16 vCPUs (Intel Xeon).", "Together these used 73 vCPU-minutes."]}}